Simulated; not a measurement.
{"formula": "Cr2RhPt9", "space_group": "P4/mmm", "property": "altermagnetism and spin splitting", "method": {"name": "r²SCAN", "program": "dft", "known_error": "Its classing of a given order agreed with a second analysis for all 137 antiferromagnets in our tests, so it is as sure as the calculated order and structure."}, "notes": ["The values leave out spin–orbit coupling.", "The remaining notes are on the crystal's structure and ground state.", "r²SCAN puts the magnetic metals Cr, Fe and Co too low in energy beside many of their compounds, so one that has been made can seem unstable, most of all where that element is among its competing phases.", "The magnetic orders were compared without spin–orbit coupling, which is strong on Rh, and can change which is lowest.", "r²SCAN can give a metal moments that are too large, or that the real one lacks, and can choose the wrong order."], "structure": {"cell": {"a": 3.899, "c": 11.751}, "sites": [["Cr", "2g", 0, 0, 0.3321], ["Rh", "1a", 0, 0, 0], ["Pt", "1c", 0.5, 0.5, 0], ["Pt", "2e", 0, 0.5, 0.5], ["Pt", "2h", 0.5, 0.5, 0.3346], ["Pt", "4i", 0, 0.5, 0.169]], "relaxed_in": "r²SCAN", "starting_structure": "a calculated one from the Alexandria database"}, "values": {"is_altermagnet": false, "largest_spin_moment_within_a_sphere_μB": 3.17}, "ground_state": {"method": "r²SCAN", "program": "dft", "energy_above_hull_meV_per_atom": 6, "magnetic_order": "antiferromagnetic"}, "notes_on_the_results": {"notes": ["In the calculated order, spins are opposed in all of the Cr–Cr pairs at 3.90 Å and in all at 3.95 Å. The real crystal's pattern can be another.", "It isn't an altermagnet, since a translation takes one spin's atoms to the other's, which makes the two spins' bands the same at every k-point. None of the orders that were searched is one."]}}